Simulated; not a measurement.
{"formula": "La6AsSe3S2", "space_group": "C2/m", "property": "Bader charges", "method": {"name": "r²SCAN+rVV10, with Bader's analysis of the density", "program": "our DFT code", "known_error": "In our tests on over 100 crystals, our DFT code's and VASP's mean charges of an element differed by 0.01 e in the median, and by about 0.3 e at most, in perchlorates, where our DFT code's match a calculation with all the electrons."}, "notes": ["A Bader charge is not an oxidation state: in a salt it's usually smaller, and in an alloy it also counts how the atoms share the space.", "Our own script averages the atoms' charges, and gives any maximum of the density on a bond between two like atoms of a non-metal or metalloid to those atoms.", "Electrons between the atoms, as in an electride, count as an atom's unless the density has a maximum there."], "structure": {"cell": {"a": 18.612, "b": 4.257, "c": 8.539, "beta": 103.81}, "sites": [["La", "4i", 0.1653, 0, 0.0934], ["La", "4i", 0.1706, 0, 0.5737], ["La", "4i", 0.4957, 0, 0.7532], ["As", "2a", 0, 0, 0], ["Se", "2c", 0, 0, 0.5], ["Se", "4i", 0.3344, 0, 0.168], ["S", "4i", 0.3328, 0, 0.6663]], "relaxed_in": "r²SCAN+rVV10", "starting_structure": "a calculated one from the Alexandria database"}, "values": {"mean_charges_e": {"La": 1.57, "As": -1.81, "Se": -1.47, "S": -1.6}, "mean_basin_volumes_Å3": {"La": 23.1, "As": 33.3, "Se": 33.0, "S": 28.6}}, "ground_state": {"method": "r²SCAN+rVV10", "program": "our DFT code", "energy_above_hull_meV_per_atom": 6, "magnetic_order": "none"}, "run_times": {"this_property": ["Our DFT code, r²SCAN+rVV10 single point with Bader charges (12 atoms, 288 k-points): 25 s on 16 vCPUs (AMD EPYC)."]}}